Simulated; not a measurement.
{"formula": "Y2CoSb", "space_group": "P2_1/m", "property": "plasma frequency and Fermi velocity", "method": {"name": "r²SCAN", "program": "The DFT code and BoltzTraP2 26.3.1", "known_error": "In our tests on 28 metals, its plasma frequencies missed the measured ones by 13% in the median and were mostly too high, most of all in the magnets Fe and FeSn, at 1.7 and 2.6 times the measured."}, "notes": ["BoltzTraP2 interpolated the bands from 400 irreducible k-points. The sums over the Fermi surface are at 300 K, without spin–orbit coupling. The plasma frequency is Drude's, unscreened. All electrons are taken to have one mean free path λ, which isn't calculated. Correlations that make electrons heavier are left out.", "These are the figures of the magnetic order that is given, and can change much with that order.", "The remaining notes are on the crystal's structure and ground state.", "r²SCAN puts the magnetic metals Cr, Fe and Co too low in energy beside many of their compounds, so one that has been made can seem unstable, most of all where that element is among its competing phases.", "r²SCAN can give a metal moments that are too large, or that the real one lacks, and can choose the wrong order."], "values": {"plasma_frequency_eV": 1.58, "rms_fermi_velocity_1e5_m_per_s": 1.94, "resistivity_times_mean_free_path_1e-16_ohm_m2": 43.9, "lowest_plasma_frequency_eV": 0.83, "highest_plasma_frequency_eV": 1.89, "resistivity_times_mean_free_path_along_best_axis_1e-16_ohm_m2": 29.4, "resistivity_times_mean_free_path_along_worst_axis_1e-16_ohm_m2": 103}, "structure": {"cell": {"a": 6.025, "b": 4.07, "c": 8.415, "beta": 109.21}, "sites": [["Y", "2e", 0.1793, 0.25, 0.4095], ["Y", "2e", 0.738, 0.25, 0.9475], ["Co", "2e", 0.13, 0.25, 0.7856], ["Sb", "2e", 0.6253, 0.25, 0.2901]], "relaxed_in": "r²SCAN", "starting_structure": "a calculated one from the Alexandria database"}, "ground_state": {"method": "r²SCAN", "program": "dft", "energy_above_hull_meV_per_atom": 126, "magnetic_order": "antiferromagnetic"}, "notes_on_the_results": {"notes": ["The plasma frequency is 1.89 eV along b, 1.82 at 2° from [101] and 0.83 at 17° from [10−1], with a root mean square of 1.58. On their own k-mesh, these sums have 0.62 states per eV and atom at the Fermi level.", "The resistivity times λ is 29.4 × 10⁻¹⁶ Ω m² along b, 40.8 along [101] and 103 at 19° from [10−1], with a harmonic mean of 43.9."]}, "run_times": {"this_property": ["r²SCAN single point with band energies, 5 runs (16 atoms, 240 k-points, spin-polarised): from 60 s (bands at 59 k-points) to 2.1 min (bands at 154 k-points) on 16 vCPUs, summing to 7.8 min.", "BoltzTraP2, band interpolation and Boltzmann transport, 3 runs (16 atoms, 16 bands): from 4 s (59 irreducible k-points) to 6 s (400 irreducible k-points) on 4 vCPUs (AMD EPYC), summing to 15 s.", "Together these used 2.1 vCPU-hours."]}}